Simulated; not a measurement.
{"formula": "Na2InSbCl6", "space_group": "R3", "property": "refractive index and optical absorption", "method": {"name": "r²SCAN with spin–orbit coupling, by independent particles, with the shift that would give HSE06's gap without the coupling, and without excitons, local fields or phonons", "program": "dft", "known_error": "In our tests it missed 15 measured gaps of compounds of Tl, Pb or Bi by 0.4 eV on average, mostly too low, and eight refractive indices were 4% too high."}, "notes": ["Each transition is smeared by 0.1 eV, which limits how well an onset is placed.", "The onsets share the error of HSE06's gap. In our tests on 31 oxides and halides of Zn, Cd, Ga, In, Ge, Sn or Sb, HSE06's gap was nearly always narrower than the measured one, by 0.55 eV on average.", "The remaining notes are on the crystal's structure and ground state.", "The gap of a halide in r²SCAN+rVV10 is typically 25 to 35% too narrow, by our tests.", "With spin–orbit coupling a gap in r²SCAN+rVV10 is usually too narrow, so it needn't be nearer the real one than the gap without."], "values": {"refractive_index_at_long_wavelengths": 1.97, "electronic_permittivity": 3.9, "refractive_index_at_589_nm": 2.08, "birefringence_at_long_wavelengths": 0.005, "birefringence_at_589_nm": 0.005, "abbe_number": 11, "onset_of_direct_absorption_at_1_per_μm_eV": 3.23, "onset_above_band_gap_eV": 0.04, "onset_of_direct_absorption_at_10_per_μm_eV": 3.48, "direct_absorption_at_589_nm_per_μm": 0, "efficiency_of_an_ideal_solar_cell_0.5_μm_thick_by_direct_absorption_percent": 2.6}, "structure": {"cell": {"a": 7.15, "c": 18.832}, "sites": [["Na", "3a", 0, 0, 0], ["Na", "3a", 0, 0, 0.479], ["In", "3a", 0, 0, 0.1973], ["Sb", "3a", 0, 0, 0.678], ["Cl", "9b", 0.0157, 0.3459, 0.7506], ["Cl", "9b", 0.03, 0.6073, 0.257]], "relaxed_in": "r²SCAN+rVV10", "starting_structure": "a calculated one from the Alexandria database"}, "ground_state": {"method": "r²SCAN+rVV10", "program": "dft", "energy_above_hull_meV_per_atom": 134, "magnetic_order": "none"}, "notes_on_the_results": {"notes": ["Every transition is moved up by 0.49 eV, which without the coupling would make the least direct gap 3.55 eV, as in HSE06. The coupling narrows r²SCAN's least direct gap by 0.32 eV, to 2.74 eV, which the shift makes 3.23 eV. It narrows r²SCAN's band gap by 0.28 eV, and the same change turns the 3.47 eV in HSE06 into 3.19 eV.", "The polarisations' onsets lie close together: their spread, from where one reaches 1 per μm to where all do, is 0.02 eV.", "Up to 10 eV, the mean ε₂, smoothed by 0.1 eV, has 5 peaks, of which the lowest in energy and the most prominent are 2.3 at 3.7 eV, 4.5 at 4.3 eV, 3.5 at 5.0 eV and 6.7 at 6.1 eV.", "Sunlight (AM1.5G) offers 1.1 mA/cm² above the band gap of 3.19 eV, of which a film 500 nm thick on a mirror, with no reflection at its front, absorbs 1.0. With only the radiative loss of a perfect absorber with that gap, a film's efficiency would be 2.6%.", "Without the coupling, by the same functional and shift, absorption would reach 1 per μm at 3.55 eV, which is 0.08 eV above its band gap of 3.47 eV; the index at 589 nm would be 2.07; the Abbe number would be 12.3; a film's efficiency would be 1.1%."]}, "run_times": {"this_property": ["r²SCAN single point, 2 runs (10 atoms): 11 s (50 k-points) and 23 s (162 k-points) on 4 vCPUs (Intel Xeon).", "r²SCAN single point with band energies, 3 runs (10 atoms, 50 k-points): from 19 s (bands at 15 k-points) to 29 s (bands at 41 k-points) on 4 vCPUs (Intel Xeon), summing to 69 s.", "HSE06 single point with band energies (10 atoms, 50 k-points, bands at 3 k-points): 25 s on 16 vCPUs (Intel Xeon).", "r²SCAN+SOC single point with band energies (10 atoms, 50 k-points, with a search for the band edges over many further k-points): 20 s on 16 vCPUs (Intel Xeon).", "r²SCAN+SOC single point with independent-particle optics (10 atoms, 4×4×4 k-mesh, 12×12×12 k-mesh for the optics, 188 bands): 6.9 min on 16 vCPUs (Intel Xeon).", "r²SCAN single point with independent-particle optics (10 atoms, 4×4×4 k-mesh, 12×12×12 k-mesh for the optics, 94 bands): 65 s on 16 vCPUs (Intel Xeon).", "r²SCAN single point with independent-particle optics (10 atoms, 4×4×4 k-mesh, 94 bands, k·p interpolation between the k-points): 61 s on 4 vCPUs (Intel Xeon).", "Together these used 2.5 vCPU-hours."]}}